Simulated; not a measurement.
{"capacitor": "A film of polar (Pca2₁) Hf₀.₅Zr₀.₅O₂ (001), 8 cation planes thick, at the polar bulk's lattice, between Mo(110) electrodes, with 1/2 F added for each outermost cation at the top face", "model": "It's a periodic stack at 0 K, which starts as one domain with abrupt, coherent interfaces, though the search may move their outermost anions. One slab of the electrode joins the film's top to the next image's bottom, which shorts the capacitor. The cell's area is 79.2 Å², each plane has 6 of the film's cations, and the electrodes are strained onto it. The alloy is one ordered arrangement, with the same composition in every layer, so its gap can differ from a random alloy's. Unless a change is named, the film starts stoichiometric, with each face ending in half of a plane of O, one for each outermost cation. Polarisation is counted from the cubic fluorite's, with every O kept between its two planes of cations.", "method": "Plane-wave PAW DFT in VASP 6.6.1 at 520 eV, with 2 irreducible k-points, Gaussian smearing of 0.15 eV and no spin. For each face the learned potential PET-MAD proposed structures, from a basin-hopping search of the registry and the outermost atoms' places, at one orientation of the electrode. Where it found several low ones, they were ranked by three DFT steps each, in a film of 6 cation planes whose middle was held as in the bulk. The whole stack's atoms and its third cell vector were then relaxed in r²SCAN+rVV10, with PET-MAD proposing the steps. Every other method is a single point on that structure. A barrier is the distance from the Fermi level to the film's band edge, extrapolated to its outermost cations along the straight line of the electrostatic potential at its middle's atoms, whose slope is the field. In a polar (001) fluorite that line is fitted with a tail from each face, which falls to 31% a plane, so its field is the one that the middle would have without the faces' distortions. r²SCAN+rVV10's edges are those of a crystal that repeats the film's middle, on a Γ-centred mesh and without spin–orbit coupling. Each other method's edges are those, moved by its difference from r²SCAN+rVV10 in the bulk. r²SCAN+rVV10, PBEsol, LDA and RPBE, whose gaps are too small, are each self-consistent in the whole stack, as is TASK, whose gap is wider. The values with HSE06's edges keep r²SCAN+rVV10's potential and Fermi level in the stack. The polarisation is the Berry phase of the crystal that repeats the middle, and the displacement field adds the electrons' response to the film's field, by PBEsol's optical permittivity. A layer's offset is null where it lacks a fifth or more of the bulk's anions. A contact is a pair within 1.2 times the sum of its covalent radii, and isn't a bond where anions lie between two metals.", "known_errors": "These ideal interfaces miss our marks against measured ones, which are rough, oxidised and full of defects. Our 52 barriers with HSE06's edges are a mean of 0.6 eV (28%) off, counting three that we couldn't calculate as wholly wrong, and their changes between electrodes 0.47 eV (94%), with 71% of signs right. In GaN the Fermi level always came out too near the valence band, by up to 1.2 eV. In our own tests, HSE06 in the whole stack differed from its edges alone by a mean of 0.15 eV, and by up to 0.7 (25%). An electrode twice as thick moved two stacks' barriers by up to 0.07 eV (3%), and Quantum ESPRESSO matched VASP's PBEsol barriers to a mean of 0.01 eV (under 1%). The barriers' changes on switching also miss our mark. Eight are a mean of 0.7 eV (130%) from measured ones, which is worse than guessing no change. SrRuO₃'s screening length on BaTiO₃ is 2.1 and 3.4 times two measured ones. An electrode twice as thick moved two stacks' changes by 0.05 eV (14 and 10%). The four built-in voltages that we checked against measurements were a mean of 1.3 V (about 190%) off, and two had the wrong sign. These energies have no measured values to be checked against. Faces of nearly the same energy can have very different barriers, and the search can miss a lower one. Between HfO₂, Hf₀.₅Zr₀.₅O₂ and ZrO₂ on one electrode, beyond the usual shift between those films, 30% of the barriers differed by over 0.25 eV (14% of their mean), and the worst by 2.5 eV, which can reverse the change on switching. So such a difference may come from the face that was found, and not from the film or electrode.", "numerical_checks": {"polarised_upwards": "The relaxation took 5 DFT points, and left a largest force of 0.030 eV/Å. With the faces' tails fitted, r²SCAN+rVV10's voltage across the film, as the top's barrier less the bottom's, is 0.26 V, where a plain line gives 0.09. A single point with spin ended with no moment over 0.05 µB. A finer k-mesh moves PBEsol's barriers by up to 0.019 eV (0.5% of its gap), and the voltage across the film from 0.260 to 0.244 V (by 6%).", "polarised_downwards": "The relaxation took 5 DFT points, and left a largest force of 0.027 eV/Å. With the faces' tails fitted, r²SCAN+rVV10's voltage across the film, as the top's barrier less the bottom's, is -0.22 V, where a plain line gives -0.11. A single point with spin ended with no moment over 0.05 µB. A finer k-mesh moves PBEsol's barriers by up to 0.011 eV (0.3% of its gap), and the voltage across the film from -0.231 to -0.237 V (by 2%)."}, "the_film's_bulk": {"lattice": "stress-free", "atoms_in_its_cell": 12, "that_cell's_r²SCAN+rVV10_edges_A": [5.245, 5.035, 5.057], "angles_deg": [90.0, 90.0, 90.0], "gaps_eV": {"r²SCAN+rVV10": 4.59, "PBEsol": 4.03, "LDA": 3.97, "RPBE": 4.14, "TASK": 5.33, "HSE06": 5.75}, "the_polar_phase's_r²SCAN+rVV10_polarisation_across_the_film_uC_per_cm2": 54.7, "its_PBEsol_optical_permittivity": 5.22}, "the_electrodes": {"crystal": "bcc Mo", "face": "Mo(110)", "r²SCAN+rVV10_bulk_a_b_c_A": [3.14, 3.14, 3.14], "principal_strains_to_fit_the_film_percent": [2.6, 0.7], "atomic_planes": 5, "atoms_in_its_first_plane": {"Mo": 11}}, "on_switching": {"about": "Each polarity has its own lowest interfaces, so these include any change in their bonding or registry, which a real electrode may not follow. The effective screening length is ε₀ times the barrier's change over the displacement field's, and is negative where that bonding outweighs the imperfect screening.", "the_bottom_electrode": {"electron_barrier_with_the_polarisation_pointing_away_less_towards_it_eV": {"r²SCAN+rVV10": 0.01, "PBEsol": -0.02, "LDA": 0.0, "RPBE": 0.0, "TASK": 0.02, "the_methods_agree_in_sign": "too close to tell", "PBEsol_on_a_finer_k-mesh": -0.01}, "r²SCAN+rVV10_effective_screening_length_A": 0.001}, "the_top_electrode": {"electron_barrier_with_the_polarisation_pointing_away_less_towards_it_eV": {"r²SCAN+rVV10": -0.49, "PBEsol": -0.47, "LDA": -0.48, "RPBE": -0.48, "TASK": -0.53, "the_methods_agree_in_sign": "yes", "PBEsol_on_a_finer_k-mesh": -0.47}, "r²SCAN+rVV10_effective_screening_length_A": -0.038}, "built-in_voltage_as_the_top's_electron_barrier_less_the_bottom's_interpolated_to_no_displacement_field_V": {"r²SCAN+rVV10": 0.02, "PBEsol": 0.01, "LDA": 0.01, "RPBE": 0.02, "TASK": 0.02, "the_methods_agree_in_sign": "too close to tell"}, "mean_of_the_two_electron_barriers_upwards_less_downwards_eV": {"r²SCAN+rVV10": 0.25, "PBEsol": 0.22, "LDA": 0.24, "RPBE": 0.24, "TASK": 0.28, "the_methods_agree_in_sign": "yes"}, "energy_polarised_upwards_less_downwards_J_per_m2": {"r²SCAN+rVV10": -0.14, "PBEsol": -0.13, "LDA": -0.15, "RPBE": -0.06, "the_methods_agree_in_sign": "yes", "PBEsol_on_a_finer_k-mesh": -0.15}, "r²SCAN+rVV10_voltage_on_the_top_electrode_that_would_make_both_equally_stable_to_first_order_V": 0.12}, "what_the_change_does": {"about": "These are against the same capacitor with no change. The changed face was searched afresh, so they include any change in its reconstruction or registry, which can outweigh a small change's own effect. The F comes from F₂ at 0 K, with no zero-point energy or correction of the molecule's binding.", "without_the_change": "It stays polar, with 98% of the bulk's polarisation across its middle.", "polarised_upwards": {"outcome": "It stays polar, with 104% of the bulk's polarisation across its middle.", "shift_of_the_top's_electron_barrier_eV": {"r²SCAN+rVV10": 0.36, "PBEsol": 0.35, "LDA": 0.35, "RPBE": 0.35, "TASK": 0.4, "the_methods_agree_in_sign": "yes"}, "energy_of_the_change_eV_for_each_atom_added": {"r²SCAN+rVV10": -4.56, "PBEsol": -4.04, "LDA": -4.43, "RPBE": -3.64, "the_methods_agree_in_sign": "yes", "PBEsol_on_a_finer_k-mesh": -4.07}}, "polarised_downwards": {"outcome": "It stays polar, with 104% of the bulk's polarisation across its middle.", "shift_of_the_top's_electron_barrier_eV": {"r²SCAN+rVV10": -0.21, "PBEsol": -0.19, "LDA": -0.2, "RPBE": -0.2, "TASK": -0.22, "the_methods_agree_in_sign": "yes"}, "energy_of_the_change_eV_for_each_atom_added": {"r²SCAN+rVV10": -4.33, "PBEsol": -3.81, "LDA": -4.19, "RPBE": -3.55, "the_methods_agree_in_sign": "yes", "PBEsol_on_a_finer_k-mesh": -3.82}}}, "polarised_upwards": {"outcome": "It stays polar, with 104% of the bulk's polarisation across its middle.", "between_the_outermost_cation_planes_A": 17.65, "barriers_at_the_bottom_and_top_eV": {"HSE06's edges on r²SCAN+rVV10's line-up": {"for_electrons": [2.02, 2.28], "for_holes": [3.74, 3.48]}, "r²SCAN+rVV10": {"for_electrons": [1.6, 1.86], "for_holes": [3.0, 2.74]}, "PBEsol": {"for_electrons": [1.35, 1.61], "for_holes": [2.68, 2.42]}, "LDA": {"for_electrons": [1.3, 1.55], "for_holes": [2.68, 2.43]}, "RPBE": {"for_electrons": [1.41, 1.67], "for_holes": [2.73, 2.47]}, "TASK": {"for_electrons": [1.92, 2.2], "for_holes": [3.41, 3.13]}, "PBEsol_on_a_finer_k-mesh": {"for_electrons": [1.37, 1.61], "for_holes": [2.66, 2.42]}}, "upward_field_in_the_film_MV_per_cm": {"r²SCAN+rVV10": 1.5, "PBEsol": 1.5, "LDA": 1.4, "RPBE": 1.5, "TASK": 1.6}, "r²SCAN+rVV10_in_the_middle": {"upward_polarisation_of_its_structure_at_no_field_uC_per_cm2": 56.8, "upward_displacement_field_uC_per_cm2": 57.4, "strain_across_the_film_percent": -0.1}, "r²SCAN+rVV10_cation_planes_from_the_bottom": {"height_A": [0.0, 2.5, 5.04, 7.57, 10.09, 12.62, 15.12, 17.65], "cations'_offset_above_their_layer's_anions_A": [null, 0.28, 0.3, 0.3, 0.3, 0.31, 0.3, null], "that_offset_in_the_bulk_A": [0.29, 0.29, 0.29, 0.29, 0.29, 0.29, 0.29, 0.29], "states_at_the_Fermi_level_per_eV_and_cation": [0.092, 0.005, 0.00027, 2.3e-05, 3e-05, 0.00036, 0.0052, 0.13], "cations'_mean_Bader_charge_e": [2.45, 2.67, 2.67, 2.67, 2.67, 2.67, 2.67, 2.41]}, "r²SCAN+rVV10_interfaces": {"bottom": {"outermost_cations_to_the_electrode's_first_plane_A": 2.79, "that_plane's_buckling_A": 0.27, "outermost_non-metals'_heights_beyond_those_cations_A": {"O": [1.15, 1.19, 1.23, 1.35, 1.36, 1.48]}, "contacts_from_the_film_to_the_electrode": [{"pair": "O–Mo", "per_nm2": 18.9, "shortest_and_mean_A": [2.06, 2.18]}, {"pair": "Hf–Mo", "per_nm2": 12.6, "shortest_and_mean_A": [2.94, 3.41]}, {"pair": "Zr–Mo", "per_nm2": 13.9, "shortest_and_mean_A": [2.95, 3.42]}], "Bader_charge_of_the_electrode's_nearer_half_e_per_nm2": 3.11, "outermost_non-metals'_mean_Bader_charges_e": {"O": -1.24}, "search": "PET-MAD relaxed 192 structures, and DFT tried 4. In J/m² over the chosen one they had 0.00, 0.04, 0.14, 0.15 in r²SCAN+rVV10, roughly, and 0.00, 0.05, 0.10, 0.11 on PET-MAD."}, "top": {"outermost_cations_to_the_electrode's_first_plane_A": 2.73, "that_plane's_buckling_A": 0.32, "outermost_non-metals'_heights_beyond_those_cations_A": {"F": [-0.03, -0.02, 0.2], "O": [0.51, 0.53, 0.85, 1.12, 1.2, 1.3]}, "contacts_from_the_film_to_the_electrode": [{"pair": "O–Mo", "per_nm2": 13.9, "shortest_and_mean_A": [2.1, 2.2]}, {"pair": "Zr–Mo", "per_nm2": 15.1, "shortest_and_mean_A": [2.89, 3.39]}, {"pair": "Hf–Mo", "per_nm2": 12.6, "shortest_and_mean_A": [3.0, 3.34]}], "Bader_charge_of_the_electrode's_nearer_half_e_per_nm2": 1.86, "outermost_non-metals'_mean_Bader_charges_e": {"F": -0.81, "O": -1.26}, "search": "PET-MAD relaxed 192 structures, and DFT tried 4. In J/m² over the chosen one they had 0.00, 0.03, 0.03, 0.19 in r²SCAN+rVV10, roughly, and 0.00, 0.02, 0.04, 0.05 on PET-MAD."}}, "r²SCAN+rVV10_structure": {"formula": "O96Hf24Zr24F3Mo55", "cell_A": [[5.245, 0.0, 0.0], [0.005, 15.105, 0.0], [2.46, -7.555, 31.842]], "only_these_atoms_are_printed": "those from 0.7 Å inside the outermost cations' planes to 3.7 Å outside", "atoms_x_y_z_A": "Mo 0.65 14.67 -2.95; Mo 3.40 13.15 -2.94; Mo 2.09 6.34 -2.89; Mo 4.91 5.01 -2.84; Mo 3.87 10.61 -2.84; Mo 2.43 3.51 -2.75; Mo 0.96 11.87 -2.74; Mo 1.53 9.30 -2.73; Mo 2.99 0.79 -2.70; Mo 5.18 2.10 -2.68; Mo 4.35 7.64 -2.68; O 1.32 4.96 -1.48; O 3.37 9.17 -1.36; O 4.13 3.69 -1.35; O 0.71 13.46 -1.23; O 3.29 14.31 -1.19; O 0.63 8.33 -1.15; Hf 5.05 14.98 -0.05; Zr 2.43 7.64 -0.03; Zr 2.41 12.70 -0.02; Hf 5.06 9.99 -0.01; Zr 2.56 2.53 0.03; Hf 5.11 4.99 0.09; O 0.78 1.58 0.61; O 3.39 5.97 0.67; O 3.39 11.02 0.68; Hf 0.38 7.73 17.54; Hf 0.19 12.69 17.62; Zr 3.00 9.88 17.63; F 1.99 1.79 17.63; F 4.69 5.83 17.64; Hf 0.08 2.67 17.70; Zr 2.80 14.93 17.70; Zr 2.75 4.89 17.73; F 2.13 11.88 17.85; O 4.73 10.89 18.17; O 4.42 0.98 18.19; O 1.78 6.49 18.50; O 4.04 8.21 18.78; O 1.47 9.08 18.86; O 1.14 14.09 18.95; Mo 4.06 1.50 20.24; Mo 4.76 11.25 20.28; Mo 3.09 6.99 20.29; Mo 0.79 5.56 20.29; Mo 4.51 13.84 20.33; Mo 3.69 4.21 20.38; Mo 2.04 12.57 20.39; Mo 1.28 2.94 20.44; Mo 0.06 8.56 20.46; Mo 1.69 0.28 20.51; Mo 2.37 9.97 20.56"}}, "polarised_downwards": {"outcome": "It stays polar, with 104% of the bulk's polarisation across its middle.", "between_the_outermost_cation_planes_A": 17.65, "barriers_at_the_bottom_and_top_eV": {"HSE06's edges on r²SCAN+rVV10's line-up": {"for_electrons": [2.01, 1.79], "for_holes": [3.75, 3.97]}, "r²SCAN+rVV10": {"for_electrons": [1.58, 1.36], "for_holes": [3.01, 3.24]}, "PBEsol": {"for_electrons": [1.37, 1.14], "for_holes": [2.66, 2.89]}, "LDA": {"for_electrons": [1.3, 1.07], "for_holes": [2.68, 2.91]}, "RPBE": {"for_electrons": [1.41, 1.19], "for_holes": [2.73, 2.96]}, "TASK": {"for_electrons": [1.9, 1.67], "for_holes": [3.43, 3.66]}, "PBEsol_on_a_finer_k-mesh": {"for_electrons": [1.38, 1.14], "for_holes": [2.65, 2.89]}}, "upward_field_in_the_film_MV_per_cm": {"r²SCAN+rVV10": -1.3, "PBEsol": -1.3, "LDA": -1.3, "RPBE": -1.3, "TASK": -1.3}, "r²SCAN+rVV10_in_the_middle": {"upward_polarisation_of_its_structure_at_no_field_uC_per_cm2": -56.7, "upward_displacement_field_uC_per_cm2": -57.2, "strain_across_the_film_percent": -0.1}, "r²SCAN+rVV10_cation_planes_from_the_bottom": {"height_A": [0.0, 2.5, 5.02, 7.54, 10.07, 12.6, 15.13, 17.65], "cations'_offset_above_their_layer's_anions_A": [null, -0.3, -0.3, -0.3, -0.3, -0.3, -0.29, null], "that_offset_in_the_bulk_A": [-0.29, -0.29, -0.29, -0.29, -0.29, -0.29, -0.29, -0.29], "states_at_the_Fermi_level_per_eV_and_cation": [0.15, 0.0087, 0.00068, 4.2e-05, 1.8e-05, 0.00019, 0.003, 0.058], "cations'_mean_Bader_charge_e": [2.27, 2.66, 2.67, 2.67, 2.67, 2.67, 2.67, 2.59]}, "r²SCAN+rVV10_interfaces": {"bottom": {"outermost_cations_to_the_electrode's_first_plane_A": 2.56, "that_plane's_buckling_A": 0.36, "outermost_non-metals'_heights_beyond_those_cations_A": {"O": [0.26, 0.38, 0.47, 0.78, 0.82, 1.11]}, "contacts_from_the_film_to_the_electrode": [{"pair": "O–Mo", "per_nm2": 11.4, "shortest_and_mean_A": [2.13, 2.18]}, {"pair": "Hf–Mo", "per_nm2": 13.9, "shortest_and_mean_A": [2.79, 3.26]}, {"pair": "Zr–Mo", "per_nm2": 13.9, "shortest_and_mean_A": [2.8, 3.19]}], "Bader_charge_of_the_electrode's_nearer_half_e_per_nm2": 0.27, "outermost_non-metals'_mean_Bader_charges_e": {"O": -1.26}, "search": "PET-MAD relaxed 192 structures, and DFT tried 4. In J/m² over the chosen one they had 0.17, 0.00, 0.04, 0.03 in r²SCAN+rVV10, roughly, and -0.03, 0.00, 0.01, 0.01 on PET-MAD."}, "top": {"outermost_cations_to_the_electrode's_first_plane_A": 3.11, "that_plane's_buckling_A": 0.39, "outermost_non-metals'_heights_beyond_those_cations_A": {"F": [1.07, 1.13, 1.19], "O": [1.28, 1.29, 1.4, 1.76, 1.77, 1.78]}, "contacts_from_the_film_to_the_electrode": [{"pair": "O–Mo", "per_nm2": 18.9, "shortest_and_mean_A": [2.09, 2.18]}, {"pair": "F–Mo", "per_nm2": 3.8, "shortest_and_mean_A": [2.19, 2.31]}, {"pair": "Zr–Mo", "per_nm2": 11.4, "shortest_and_mean_A": [3.16, 3.57]}, {"pair": "Hf–Mo", "per_nm2": 10.1, "shortest_and_mean_A": [3.25, 3.55]}], "Bader_charge_of_the_electrode's_nearer_half_e_per_nm2": 4.96, "outermost_non-metals'_mean_Bader_charges_e": {"F": -0.8, "O": -1.23}, "search": "PET-MAD relaxed 192 structures, and DFT tried 4. In J/m² over the chosen one they had 0.00, 0.01, 0.13, 0.12 in r²SCAN+rVV10, roughly, and 0.00, 0.08, 0.09, 0.09 on PET-MAD."}}, "r²SCAN+rVV10_structure": {"formula": "O96Hf24Zr24F3Mo55", "cell_A": [[5.245, 0.0, 0.0], [0.005, 15.105, 0.0], [-0.065, 6.622, 31.985]], "only_these_atoms_are_printed": "those from 0.7 Å inside the outermost cations' planes to 3.7 Å outside", "atoms_x_y_z_A": "Mo 2.75 0.47 -2.76; Mo 5.16 1.86 -2.72; Mo 0.84 11.49 -2.59; Mo 1.18 8.72 -2.58; Mo 3.77 10.13 -2.56; Mo 1.48 6.01 -2.55; Mo 2.11 3.22 -2.54; Mo 3.88 7.36 -2.52; Mo 0.45 14.18 -2.51; Mo 4.46 4.70 -2.44; Mo 3.17 12.77 -2.40; O 3.96 1.03 -1.11; O 3.72 8.73 -0.82; O 3.45 3.57 -0.78; O 1.08 8.94 -0.47; O 0.58 14.30 -0.38; O 3.18 13.14 -0.26; Zr 2.46 10.29 -0.08; Zr 2.49 5.21 -0.06; Hf 5.15 7.41 -0.04; Hf 5.10 12.47 0.00; Zr 2.47 15.02 0.05; Hf 4.94 2.39 0.13; O 1.84 4.07 16.95; O 1.85 14.19 16.98; Hf 0.17 5.08 17.61; Zr 2.76 12.49 17.63; Hf 0.16 0.07 17.64; Hf 0.25 10.13 17.65; Zr 2.66 2.38 17.67; Zr 2.80 7.45 17.70; F 4.58 6.67 18.72; F 4.40 11.51 18.78; F 3.79 0.91 18.84; O 1.74 11.22 18.93; O 1.14 1.50 18.93; O 1.83 6.11 19.05; O 0.36 14.03 19.41; O 3.21 8.60 19.42; O 4.92 4.28 19.43; Mo 1.89 9.87 20.57; Mo 0.90 2.92 20.60; Mo 1.74 12.67 20.61; Mo 3.20 4.09 20.69; Mo 4.93 8.64 20.73; Mo 3.99 13.87 20.78; Mo 0.38 5.70 20.79; Mo 1.18 0.28 20.81; Mo 2.49 7.18 20.84; Mo 4.44 11.27 20.95; Mo 3.58 1.58 20.96"}}, "run_times": ["r²SCAN+rVV10 relaxation of the film's bulk crystal in VASP (12 atoms): 974 s on 32 vCPUs (AMD EPYC).", "r²SCAN+rVV10, PBEsol, LDA, RPBE, TASK band edges of the film's bulk crystal in VASP (12 atoms): 110 s on 32 vCPUs (AMD EPYC).", "HSE06 band edges of the film's bulk crystal in VASP (12 atoms): 2,856 s on 32 vCPUs (AMD EPYC).", "r²SCAN+rVV10 Berry phases and PBEsol optical permittivity of the film's bulk crystal in VASP (12 atoms): 1,084 s on 32 vCPUs (AMD EPYC).", "r²SCAN+rVV10 relaxation of an electrode's bulk crystal in VASP (2 atoms): 164 s on 16 vCPUs (AMD EPYC).", "r²SCAN+rVV10 relaxation and single points of a molecule in VASP (2 atoms): 257 s on 16 vCPUs (AMD EPYC).", "search for an interface's structure with the learned potential PET-MAD, 4 runs (127 to 130 atoms): 696 to 1,125 s each on 32 vCPUs (AMD EPYC).", "first relaxation of a capacitor with the learned potential PET-MAD, 18 runs (163 to 202 atoms): 19 to 30 s each on 8 vCPUs (AMD EPYC, Intel Xeon).", "r²SCAN+rVV10 relaxation of a capacitor in VASP, with steps from PET-MAD, 18 runs (163 to 202 atoms): 1,521 to 5,478 s each on 32 vCPUs (AMD EPYC, Intel Xeon).", "r²SCAN+rVV10 single point of a capacitor in VASP, with Bader charges by critic2, 3 runs (199 to 202 atoms): 1,660 to 2,206 s each on 32 vCPUs (AMD EPYC, Intel Xeon).", "PBEsol, LDA, RPBE single points of a capacitor in VASP, 3 runs (199 to 202 atoms): 1,533 to 2,089 s each on 32 vCPUs (AMD EPYC).", "PBEsol single point of a capacitor in VASP, 3 runs (199 to 202 atoms): 1,277 to 2,331 s each on 32 vCPUs (AMD EPYC, Intel Xeon).", "r²SCAN+rVV10 single point of a capacitor with spin in VASP, 3 runs (199 to 202 atoms): 3,000 to 4,545 s each on 32 vCPUs (AMD EPYC).", "TASK single point of a capacitor in VASP, 3 runs (199 to 202 atoms): 1,386 to 3,344 s each on 32 vCPUs (AMD EPYC).", "r²SCAN+rVV10 band edges and Berry phase of a crystal that repeats the film's middle in VASP, 3 runs (12 atoms): 83 to 121 s each on 32 vCPUs (AMD EPYC)."]}